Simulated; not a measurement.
{"formula": "La3Zn2In", "space_group": "Cmmm", "property": "Bader charges", "method": {"name": "r²SCAN, with Bader's analysis of the density", "program": "our DFT code", "known_error": "In our tests on over 100 crystals, our DFT code's and VASP's mean charges of an element differed by 0.01 e in the median, and by about 0.3 e at most, in perchlorates, where our DFT code's match a calculation with all the electrons."}, "notes": ["A Bader charge is not an oxidation state: in a salt it's usually smaller, and in an alloy it also counts how the atoms share the space.", "Our own script averages the atoms' charges, and gives any maximum of the density on a bond between two like atoms of a non-metal or metalloid to those atoms.", "Electrons between the atoms, as in an electride, count as an atom's unless the density has a maximum there."], "caution": "The crystal's structure or ground state is in some doubt; see the notes after the results.", "values": {"mean_charges_e": {"La": 1.14, "Zn": -1.1, "In": -1.23}, "mean_basin_volumes_Å3": {"La": 26.1, "Zn": 28.0, "In": 34.5}}, "structure": {"cell": {"a": 5.431, "b": 16.292, "c": 3.817}, "sites": [["La", "2a", 0, 0, 0], ["La", "4i", 0, 0.3243, 0], ["Zn", "4j", 0, 0.164, 0.5], ["In", "2c", 0.5, 0, 0.5]], "relaxed_in": "r²SCAN", "starting_structure": "a calculated one from the Alexandria database"}, "ground_state": {"method": "r²SCAN", "program": "our DFT code", "energy_above_hull_meV_per_atom": 35, "magnetic_order": "none"}, "notes_on_the_results": {"notes": ["The remaining notes are on the crystal's structure and ground state.", "Another structure of this formula, one from Alexandria in space group P4/mmm, lies 15 meV per atom below the crystal."]}, "run_times": {"this_property": ["Our DFT code, r²SCAN single point with Bader charges (6 atoms, 486 k-points): 29 s on 4 vCPUs (Intel Xeon)."]}}